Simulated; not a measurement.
{"formula": "Sr3Cu2Si3", "space_group": "Cmcm", "property": "Bader charges", "method": {"name": "r²SCAN, with Bader's analysis of the density", "program": "our DFT code", "known_error": "In our tests on over 100 crystals, our DFT code's and VASP's mean charges of an element differed by 0.01 e in the median, and by about 0.3 e at most, in perchlorates, where our DFT code's match a calculation with all the electrons."}, "notes": ["Sites are numbered by element in the order of the structure's list, and are given only where an element's atoms differ by 0.05 e or more.", "A Bader charge is not an oxidation state: in a salt it's usually smaller, and in an alloy it also counts how the atoms share the space.", "Our own script averages the atoms' charges, and gives any maximum of the density on a bond between two like atoms of a non-metal or metalloid to those atoms.", "Electrons between the atoms, as in an electride, count as an atom's unless the density has a maximum there."], "structure": {"cell": {"a": 4.151, "b": 11.539, "c": 15.914}, "sites": [["Sr", "4c", 0, 0.0424, 0.25], ["Sr", "8f", 0, 0.3427, 0.0945], ["Cu", "8f", 0, 0.3689, 0.6186], ["Si", "4c", 0, 0.7496, 0.25], ["Si", "8f", 0, 0.0681, 0.0546]], "relaxed_in": "r²SCAN", "starting_structure": "a calculated one from the Alexandria database"}, "values": {"mean_charges_e": {"Sr": 1.36, "Cu": -0.53, "Si": -1.0}, "charges_of_unlike_sites_e": {"Sr1": 1.31, "Sr2": 1.38, "Si1": -1.34, "Si2": -0.84}, "mean_basin_volumes_Å3": {"Sr": 20.0, "Cu": 20.8, "Si": 29.7}}, "ground_state": {"method": "r²SCAN", "program": "our DFT code", "energy_above_hull_meV_per_atom": 59, "magnetic_order": "none"}, "run_times": {"this_property": ["Our DFT code, r²SCAN single point with Bader charges (16 atoms, 288 k-points): 17 s on 16 vCPUs (AMD EPYC)."]}}